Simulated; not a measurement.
{"formula": "Y2Mg3Ni2", "space_group": "Cmmm", "property": "orbital make-up of the electronic states", "method": {"name": "r²SCAN, with Löwdin's projections of the states", "program": "our DFT code", "known_error": "In our tests on 61 crystals, our DFT code and VASP agreed within 0.05 eV on a centre and 1 point on a share nine times in ten, but another choice of orbitals often changes a share by 10 to 60% of itself, and typically moves a centre by 0.1 eV, or by 0.3 for an early metal's d and 0.7 for a metal's p."}, "notes": ["Our DFT code projects the states on free atoms' orbitals, made orthogonal by Löwdin's method, and our own script averages over energy, so counts and shares are approximate.", "A shell's centre is the mean energy of the middle 80% of its filled states, over all its element's atoms, and its marks are the means around their 10% and 90% points. Its count includes its share of the bonds, so a formally empty shell has one too.", "Energies are from the Fermi level, and states are counted down to −12 eV, or −17 for Y 4d. A shell may have gaps between its marks, so its centre is a mean and needn't be a level. Weight in a distant band can pull a mark far out, and the centre too.", "Densities of states are of both spins, and are converged to about 5%, except beside narrow peaks and in dips. Those at the Fermi level are averaged over about 0.1 eV, so beside a steep edge they take in its tail.", "The rest of the states lies in shells that aren't named, such as most elements' outer s, or in no orbital, as between the atoms. Most metals' empty p shells aren't projected on, so their neighbours' counts and shares take in part of that weight.", "The d shell of Y is wide enough to take in part of the neighbours' states, so its weight in the filled states and at the Fermi level can be too high."], "values": {"filled_shells": {"Y 4d": {"electrons_per_atom": 2.4, "centre_eV": -2.03, "lower_mark_eV": -3.7, "upper_mark_eV": -0.4}, "Ni 3d": {"electrons_per_atom": 8.9, "centre_eV": -1.92, "lower_mark_eV": -2.8, "upper_mark_eV": -1.0}}, "states_at_the_fermi_level_per_eV_per_atom": 0.63, "mean_states_per_eV_per_atom_in_ranges_from_the_fermi_level": {"−1.5 to 0 eV": 0.93, "−0.3 to 0 eV": 0.55, "0 to 0.3 eV": 0.61, "0 to 1.5 eV": 0.64}, "shares_at_the_fermi_level_percent": {"Y 4d": 38, "Ni 3d": 23, "the rest": 39}, "states_at_the_fermi_level_per_eV_per_atom_of_its_element": {"Y 4d": 0.84, "Ni 3d": 0.51}}, "structure": {"cell": {"a": 3.859, "b": 21.258, "c": 3.671}, "sites": [["Y", "4i", 0, 0.1765, 0], ["Mg", "2a", 0, 0, 0], ["Mg", "4j", 0, 0.4198, 0.5], ["Ni", "4j", 0, 0.2854, 0.5]], "relaxed_in": "r²SCAN", "starting_structure": "a calculated one from the Open Quantum Materials Database"}, "ground_state": {"method": "r²SCAN", "program": "our DFT code", "energy_above_hull_meV_per_atom": 0, "magnetic_order": "none"}, "notes_on_the_results": {"notes": ["Within 1.5 eV of the Fermi level the density of states, per eV and atom and averaged over about 0.1 eV, is highest (2.28) at the lower end of that range. Within 1.5 eV of the Fermi level it is lowest (0.49) at −0.25 eV."]}, "run_times": {"this_property": ["Our DFT code, r²SCAN single point with density of states (7 atoms, 810 k-points, 5,202-point k-mesh for the density of states): 40 s on 16 vCPUs (AMD EPYC)."]}}